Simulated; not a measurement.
{"material": "amorphous Al₇₅Si₂₅ oxynitride with 17% N", "family": "silicate glasses and oxynitrides", "design": {"base": "Al", "second": "Si", "second_percent": 25, "third": null, "third_percent": 0, "fourth": null, "fourth_percent": 0, "nitrogen": 17}, "nominal_atomic_percent": {"Al": 30.03, "N": 10.19, "O": 49.77, "Si": 10.01}, "method": "One cell of this glass, which learned potentials quenched from the melt and DFT then relaxed. One cell's values scatter about the glass's. Springs kept the hot anions from pairing. So fast a quench leaves more disorder than a real glass has, and the composition may really crystallise or unmix. VASP then calculated the cells in r²SCAN+rVV10 at one k-point, without spin. A cell counts as relaxed if no force is over 0.15 eV/Å. A learned potential proposes how the ions follow a strain or a field, and directions in which it slides are pinned. That can leave one cell's modulus a fifth too high. The moduli are Voigt's averages, an upper bound. Neighbours are counted within 1.32 times the cation's usual distance to its three nearest anions, and their means are over the cations. The mean bond length averages each kind of bond's median. The formation energy is from the elements' crystals and molecules, whose runs had their own cutoff and k-meshes, with no correction. The electrons' responses are plain r²SCAN's. The spectrum is of independent electrons on a finer mesh, with the empty bands raised by HSE06's shift. Tauc's line is fitted where α is 30,000 to 200,000 per cm, and no gap is given where it ends well below the cells' lowest transitions. The index is at 633 nm, from ε∞ in a finite field, with that spectrum's dispersion.", "check_against_measurements": {"summary": "Against measurements on dense films and bulk glasses of oxides and oxynitrides, this method's mean error, and its root-mean-square error in a change, were: density 1% low and 5% (45 cases); Young's modulus 18% low and 21% (29 cases); index 1% high and 3% (34 cases); dielectric constant κ 3% low and 37% (76 cases); Tauc gap 13% low and 23% (31 cases, and 1 with no value). Over amorphous materials of all sorts, they were 1% high and 2% for 50 bond lengths, and 1% high and 13% for 53 coordination numbers. No formation energy or thermal conductivity was compared.", "properties": {"density": {"bar": "met", "least_change_taken_as_resolved": "12%"}, "Young's modulus": {"bar": "missed, with an error in a change of 21% (23% among films), against a bar of 11% and 64% for predicting no change", "least_change_taken_as_resolved": "26%"}, "refractive index": {"bar": "missed, with an error in a change of 4.1% among films, against a bar of 3.5% and 19% for predicting no change", "least_change_taken_as_resolved": "7%"}, "dielectric constant κ": {"bar": "missed, with an error in a change of 37% (45% among films), against a bar of 15% and 90% for predicting no change", "least_change_taken_as_resolved": "57%"}, "Tauc gap": {"bar": "missed, with an error in a change of 23%, against a bar of 9% and 39% for predicting no change", "least_change_taken_as_resolved": "26%"}, "mean bond length": {"bar": "missed, with an error in a change of 2.7% among films, against a bar of 2% and 22% for predicting no change", "least_change_taken_as_resolved": "4%"}, "mean coordination number": {"bar": "missed, with an error in a change of 13% (15% among films), against a bar of 10% and 69% for predicting no change", "least_change_taken_as_resolved": "17%"}}}, "atoms_in_the_cell": {"Al": 31, "N": 11, "O": 50, "Si": 10}, "density_g_per_cm3": 2.956, "youngs_modulus_gpa": 152.338, "mean_coordination": 4.39, "mean_bond_length_angstrom": 1.789, "formation_energy_ev_per_atom": -2.74, "static_dielectric_constant": 8.084, "refractive_index": 1.707, "tauc_gap_ev": 5.161, "bulk_modulus_gpa": 115.157, "shear_modulus_gpa": 59.529, "electronic_dielectric_constant": 2.863, "hse06_gap_between_levels_at_gamma_ev": 4.463, "failures": [], "structure_from_the_learned_potential": {"cubic_cell_side_angstrom": 10.535, "positions_angstrom": {"Al": [[1.492, 8.019, 3.722], [3.574, 1.998, 5.509], [9.995, 7.907, 6.288], [9.344, 4.733, 5.473], [3.876, 3.051, 1.131], [9.961, 9.869, 4.636], [1.517, 10.12, 6.261], [1.019, 7.413, 0.248], [7.611, 0.961, 8.185], [6.682, 6.518, 3.91], [8.952, 3.198, 2.696], [6.822, 2.421, 5.31], [7.581, 8.944, 2.986], [2.246, 5.188, 9.784], [2.779, 9.722, 9.053], [1.345, 3.351, 4.123], [4.54, 1.877, 8.83], [6.978, 3.221, 10.503], [5.755, 0.67, 2.986], [1.169, 2.519, 1.052], [5.797, 9.505, 8.158], [2.658, 0.519, 2.879], [5.738, 3.789, 3.233], [9.83, 6.323, 8.45], [3.928, 7.63, 10.027], [8.548, 8.815, 8.998], [7.831, 6.386, 0.382], [7.317, 9.933, 5.888], [1.435, 1.364, 8.802], [4.668, 10.194, 5.129], [4.398, 8.382, 2.677]], "N": [[10.461, 3.362, 5.305], [5.064, 3.188, 10.112], [4.007, 5.88, 9.712], [3.966, 2.562, 7.292], [0.14, 0.604, 5.662], [4.72, 8.357, 0.91], [7.803, 3.957, 6.356], [4.153, 10.092, 3.327], [0.9, 8.615, 5.32], [9.275, 9.706, 2.991], [8.415, 2.565, 0.928]], "O": [[9.97, 8.196, 8.016], [9.761, 6.172, 6.453], [2.145, 4.671, 8.099], [0.292, 2.113, 9.968], [9.291, 4.644, 8.608], [6.723, 5.062, 10.321], [2.286, 3.7, 0.29], [8.734, 0.351, 9.608], [5.827, 0.692, 8.632], [7.386, 1.151, 6.37], [1.341, 2.341, 7.353], [6.591, 10.198, 1.676], [7.661, 9.687, 7.698], [5.223, 2.323, 2.282], [2.636, 3.671, 5.52], [5.897, 7.99, 3.477], [3.072, 7.191, 3.209], [4.004, 4.565, 2.259], [0.268, 7.064, 2.974], [6.48, 6.274, 5.624], [0.726, 6.226, 9.537], [6.704, 8.954, 9.674], [0.216, 2.911, 2.51], [7.456, 2.715, 8.827], [8.747, 8.942, 5.557], [8.287, 7.222, 3.579], [9.149, 5.797, 1.336], [9.401, 2.145, 7.56], [3.167, 0.143, 5.957], [10.352, 8.595, 0.66], [3.067, 0.923, 9.437], [1.441, 9.623, 2.639], [5.597, 3.875, 5.12], [4.228, 8.822, 8.633], [7.404, 7.89, 1.28], [5.721, 4.896, 7.824], [1.405, 10.242, 8.071], [7.453, 2.699, 3.654], [2.661, 1.627, 1.494], [2.299, 8.431, 10.119], [1.721, 4.895, 3.389], [9.186, 4.88, 3.678], [6.866, 10.247, 4.151], [5.197, 1.432, 4.857], [8.46, 7.06, 9.436], [2.115, 6.224, 1.063], [10.464, 0.623, 1.138], [5.639, 9.394, 6.344], [2.392, 1.813, 4.058], [6.543, 5.222, 2.792]], "Si": [[6.256, 8.921, 0.695], [10.515, 2.09, 6.326], [9.411, 6.288, 2.841], [10.438, 9.687, 1.85], [6.306, 4.854, 6.313], [2.621, 3.539, 7.14], [8.516, 3.513, 7.858], [9.403, 1.413, 0.143], [5.253, 4.845, 9.42], [2.747, 5.638, 2.46]]}}, "structure_relaxed_by_dft": {"cubic_cell_side_angstrom": 10.518, "positions_angstrom": {"Al": [[1.492, 8.008, 3.706], [3.567, 1.997, 5.497], [9.988, 7.892, 6.281], [9.327, 4.728, 5.464], [3.861, 3.032, 1.119], [9.951, 9.851, 4.623], [1.52, 10.096, 6.254], [1.013, 7.404, 0.256], [7.609, 0.962, 8.163], [6.682, 6.51, 3.908], [8.93, 3.178, 2.692], [6.81, 2.415, 5.282], [7.572, 8.933, 2.985], [2.231, 5.178, 9.773], [2.778, 9.704, 9.047], [1.337, 3.341, 4.118], [4.534, 1.865, 8.815], [6.962, 3.211, 10.495], [5.763, 0.696, 2.984], [1.166, 2.509, 1.057], [5.793, 9.482, 8.14], [2.657, 0.515, 2.874], [5.628, 3.831, 3.217], [9.807, 6.313, 8.445], [3.926, 7.614, 10.007], [8.545, 8.81, 8.989], [7.812, 6.378, 0.377], [7.316, 9.914, 5.877], [1.43, 1.364, 8.79], [4.672, 10.17, 5.11], [4.4, 8.369, 2.673]], "N": [[10.442, 3.359, 5.308], [5.051, 3.176, 10.1], [3.99, 5.862, 9.699], [3.957, 2.562, 7.28], [0.137, 0.595, 5.658], [4.718, 8.338, 0.908], [7.785, 3.948, 6.343], [4.156, 10.079, 3.312], [0.902, 8.596, 5.308], [9.26, 9.7, 2.981], [8.396, 2.553, 0.932]], "O": [[9.962, 8.181, 8.008], [9.74, 6.16, 6.449], [2.128, 4.664, 8.088], [0.289, 2.121, 9.948], [9.277, 4.632, 8.6], [6.709, 5.051, 10.31], [2.278, 3.699, 0.302], [8.721, 0.342, 9.595], [5.824, 0.687, 8.62], [7.366, 1.152, 6.354], [1.332, 2.333, 7.339], [6.582, 10.196, 1.668], [7.658, 9.673, 7.683], [5.211, 2.333, 2.275], [2.631, 3.672, 5.504], [5.898, 7.979, 3.471], [3.072, 7.182, 3.21], [3.995, 4.546, 2.284], [0.278, 7.056, 2.937], [6.48, 6.274, 5.623], [0.716, 6.216, 9.532], [6.696, 8.931, 9.651], [0.215, 2.897, 2.518], [7.434, 2.709, 8.819], [8.738, 8.917, 5.542], [8.284, 7.209, 3.569], [9.134, 5.78, 1.32], [9.37, 2.125, 7.554], [3.167, 0.14, 5.937], [10.323, 8.591, 0.642], [3.064, 0.923, 9.429], [1.441, 9.604, 2.629], [5.58, 3.88, 5.104], [4.221, 8.807, 8.614], [7.407, 7.889, 1.279], [5.716, 4.885, 7.818], [1.405, 10.224, 8.062], [7.47, 2.658, 3.65], [2.661, 1.62, 1.49], [2.294, 8.418, 10.114], [1.708, 4.891, 3.393], [9.174, 4.865, 3.667], [6.85, 10.228, 4.147], [5.188, 1.436, 4.839], [8.43, 7.047, 9.408], [2.116, 6.214, 1.062], [10.468, 0.63, 1.123], [5.636, 9.374, 6.331], [2.392, 1.814, 4.045], [6.529, 5.214, 2.793]], "Si": [[6.249, 8.912, 0.691], [10.488, 2.079, 6.316], [9.404, 6.27, 2.826], [10.42, 9.678, 1.84], [6.293, 4.848, 6.304], [2.609, 3.535, 7.123], [8.495, 3.505, 7.85], [9.385, 1.416, 0.139], [5.234, 4.831, 9.41], [2.735, 5.635, 2.464]]}}, "run_times": ["melt and quench on the learned potential PET-MAD-S 1.6 (with VASP's single points, to correct its pressure), 6 runs (100 to 102 atoms): 5,448 to 8,286 s each on 4 vCPUs (AMD EPYC).", "r²SCAN+rVV10 relaxation in VASP, 6 runs (100 to 102 atoms): 187 to 441 s each on 16 vCPUs (AMD EPYC, Intel Xeon).", "r²SCAN response to a field in VASP, 4 runs (100 to 102 atoms): 436 to 1,079 s each on 16 vCPUs (AMD EPYC, Intel Xeon).", "r²SCAN+rVV10 force constants in VASP, 4 runs (100 to 102 atoms): 315 to 1,217 s each on 16 vCPUs (AMD EPYC, Intel Xeon).", "r²SCAN+rVV10 elastic constants in VASP, 5 runs (100 to 102 atoms): 528 to 846 s each on 16 vCPUs (AMD EPYC).", "HSE06 levels in VASP, 4 runs (100 to 102 atoms): 72 to 159 s each on 16 vCPUs (AMD EPYC, Intel Xeon).", "r²SCAN optical spectrum in VASP, 4 runs (100 to 102 atoms): 304 to 514 s each on 16 vCPUs (AMD EPYC).", "r²SCAN+rVV10 elastic constants in VASP, with no result: 695 s on 16 vCPUs (AMD EPYC)."]}